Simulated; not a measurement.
{"formula": "BaAg2MgV2O8", "space_group": "P-3", "property": "point defect", "of": {"defect": "Mg vacancy"}, "method": {"name": "r²SCAN supercell at one k-point, searched from several starting structures in PBEsol, corrected for its size, and set against HSE06's band edges", "program": "VASP 6.6.1, with our DFT code for the band edges and the permittivity, and pydefect 0.10.1 for the correction"}, "notes": ["Charges from +2 to −2 were calculated, in a supercell of 84 atoms whose images lie 9.5 Å apart. There, at one mean-value k-point, away from Γ, VASP relaxed 27 defect structures with PBEsol, and then, with r²SCAN, the best at each charge that the defect held. A relaxation stops, often at its first step in the second functional, once it is predicted to gain under 4 meV more in the first or 8 meV in the second, and that gain is counted. One that runs out of steps may have up to 50 meV left. The size correction (after Kumagai and Oba) uses a static permittivity of 10.4 to 16.7 by axis.", "At a charge of 0 or above, the vacancy's holes can bond the anions around it in many ways. So further starting structures brought those anions together, or moved one towards the empty site. The most promising new structures, if any, were also relaxed in r²SCAN, and count where it finds them clearly lower. A still lower one isn't ruled out.", "The remaining notes are on the crystal's structure and ground state.", "r²SCAN puts Cu's and Ag's filled d levels too high, so such a compound's gap is typically 0.8 to 1.5 eV too narrow, and can close."], "caution": "Some of these results are doubtful; see the notes after them.", "structure": {"cell": {"a": 5.509, "c": 7.215}, "sites": [["Ag", "2d", "1/3", "2/3", 0.3175], ["Ba", "1a", 0, 0, 0], ["Mg", "1b", 0, 0, 0.5], ["V", "2d", "1/3", "2/3", 0.7489], ["O", "2d", "1/3", "2/3", 0.9815], ["O", "6g", 0.0897, 0.3331, 0.6757]], "relaxed_in": "r²SCAN", "starting_structure": "a calculated one from the Materials Cloud three-dimensional crystals database, as copied in the data set Massive Atomic Diversity"}, "values": {"host_band_gap_eV": 4.42, "stable_charges": null, "transition_levels": [{"charges": "+2/+1", "above_valence_band_eV": null, "below_conduction_band_eV": null}, {"charges": "+1/0", "above_valence_band_eV": null, "below_conduction_band_eV": null}, {"charges": "0/-1", "above_valence_band_eV": null, "below_conduction_band_eV": null}, {"charges": "-1/-2", "above_valence_band_eV": null, "below_conduction_band_eV": null}], "formation_energy_with_fermi_level_at_valence_band_top_eV": {"+2": null, "+1": null, "0": null, "-1": null, "-2": 5.43}, "formation_energy_with_fermi_level_in_mid_gap_eV": 1.01, "growth_for_these_energies": {"chemical_potentials_from_elements_at_0_K_eV": {"Mg": -5.6}, "in_equilibrium_with": ["elemental Ag", "solid AgVO₃ from the Materials Project", "solid Ba₂V₂O₇ from the Materials Project", "solid Mg₂V₂O₇ from the Materials Project"]}, "opposite_growth": {"chemical_potentials_from_elements_at_0_K_eV": {"Mg": -5.58}, "in_equilibrium_with": ["elemental Ag", "solid BaMg₂V₂O₈ from the Materials Project", "solid Ba₂V₂O₇ from the Materials Project", "solid Mg₂V₂O₇ from the Materials Project"], "adds_to_formation_energy_eV": 0.02}, "unpaired_electrons": {"+2": 0, "+1": 1, "0": 2, "-1": 1, "-2": 0}}, "ground_state": {"method": "r²SCAN", "program": "our DFT code", "energy_above_hull_meV_per_atom": 0, "magnetic_order": "none"}, "notes_on_the_results": {"notes": ["Aligned by the mean electrostatic potential, HSE06's valence-band top lies 0.80 eV below r²SCAN's, and its conduction-band bottom 0.43 eV above r²SCAN's, whose gap is 3.20 eV with the supercell's settings. Unless it is said below, a deep level stays put while those edges move, so its depth changes by that edge's shift.", "At a charge of −2, its 6 nearest O (at first 2.08 Å away) move about 0.25 Å outwards. At a charge of −1, with one unpaired electron, its 6 nearest O (at first 2.08 Å away) move about 0.25 Å outwards. At a charge of 0, with two unpaired electrons, its 6 nearest O (at first 2.08 Å away) move about 0.25 Å outwards. At a charge of +1, with one unpaired electron and 45% of the atoms' spin on two Ag, its 6 nearest O (at first 2.08 Å away) move by 0.1 to 0.4 Å outwards. At a charge of +2, its 6 nearest O (at first 2.08 Å away) move about 0.25 Å outwards.", "By these energies the crystal can't form from O₂ at 1000 K and 1 bar (−1.10 eV for O), so the growth that needs the least of that gas is taken, whether or not it is the best.", "The following capture's numbers are only for information, and aren't settled, since the energy of one of its two charges isn't. At a charge of −1 the defect can capture an electron from the conduction-band bottom, which frees 3.06 eV. The atoms then move, by 3.8 amu^½ Å in mass-weighted distance, and give 0.43 eV to phonons, so the emission peaks at 2.63 eV. Of that relaxation, 0.24 eV is the correction for the cell's size, mostly for the ions' polarisation beyond it. The motion and its forces are only those within the cell. By the forces that set off that motion, the phonons' mean energy is 55 meV. That makes the band 0.36 eV wide at half its height in the cold, and 0.41 eV at 300 K. The classical barrier to capture and the Huang–Rhys factor are too sensitive to the small forces that were left on the initial structure to be given. Any error in HSE06's gap passes into these energies. Stiff modes rule the phonons' mean energy, and far softer ones the atoms' motion, so a Huang–Rhys factor made from that energy couldn't be trusted. The electron is taken from its band's edge, though by this method it first traps itself in this crystal, by 0.70 eV, which would lower the zero-phonon line by as much. In our tests in GaN, this method's emission peaks were 0.15 to 0.9 eV too low.", "This method gives each carrier all of its band edge's move from r²SCAN to HSE06, or none of it, though a carrier may really take a part. Carriers that several atoms near the defect share are given none, which may leave the calculated state too low at a charge of +2, +1, 0 and −1. So the energy at a charge of +2, +1, 0 or −1 turns on that, and isn't settled. That leaves the list of stable charges and the levels (+2/+1), (+1/0), (0/−1) and (−1/−2) unsettled.", "These numbers aren't settled, and are only for information. The charges that came out stable are +2, +1, 0, −1 and −2. With the Fermi level at the valence-band top, the formation energy came out at 1.40 eV at a charge of +2, 2.00 eV at +1, 2.88 eV at 0 and 4.07 eV at −1. Counted from the valence-band top, the runs put the level (+2/+1) at 0.60 eV, the level (+1/0) at 0.88 eV, the level (0/−1) at 1.19 eV and the level (−1/−2) at 1.36 eV.", "With the Fermi level less than 1.71 eV below the conduction-band bottom its energy is below zero, so it would form until it had pushed the Fermi level back.", "By this method, the last hole at a charge of +2 is bound hardly more deeply, if at all, than one that traps itself in the perfect crystal, which gains 0.67 eV with its self-interaction avoided. So it may belong or pass to the host, and that charge may not be stable. Each charge's spin was chosen at a k-point that splits degenerate levels, and in PBEsol unless another came close there, so a higher one may be the true one. In such a compound of V, HSE06's gap may be too wide as well as too narrow, and the levels' depths err with it. The edges' error also passes into the formation energies of charged states, and of those with a shallow or localised carrier."], "on_the_method": {"known_error": "This sort of defect wasn't checked systematically, but donors' levels deeper than 0.1 eV were 0.4 eV from measured ones on average, and anion vacancies' 0.6 eV; formation energies were 0.5 eV off for Schottky and Frenkel pairs, nearly all in halides, and a like calculation of neutral oxygen vacancies was 0.8 eV off."}}, "run_times": {"this_property": ["Our DFT code, r²SCAN single point (14 atoms, 4×4×4 k-mesh): 8 s on 4 vCPUs (AMD EPYC).", "Our DFT code, HSE06 single point with band energies (14 atoms, 24 k-points, bands at 2 k-points): 29 s on 16 vCPUs (AMD EPYC).", "Our DFT code, r²SCAN single point with band energies (14 atoms, 108 k-points, bands at 4 k-points): 10 s on 4 vCPUs (AMD EPYC).", "Our DFT code, r²SCAN DFPT Γ-point phonons, permittivity and Born charges with their ground state (14 atoms, 4×4×4 k-mesh, further k-points of its own for the field's response): 22 s on 16 vCPUs (AMD EPYC).", "Our DFT code, r²SCAN DFPT Γ-point phonons with their ground state (14 atoms, 192 k-points): 46 s on 16 vCPUs (AMD EPYC).", "pydefect, finite-size charge corrections, 35 runs: 2 to 7 s each on 4 vCPUs (AMD EPYC), summing to 98 s.", "Its runs, timed or not, include those on the perfect crystal, and any on an element, but not those behind its hull of competing phases."]}}